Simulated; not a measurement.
{"formula": "AgMn2InTe4", "space_group": "I-42m", "property": "electronic permittivity and Born charges", "method": {"name": "HSE06 perturbation theory, with the ions held, on the structure from r²SCAN+rVV10, in its magnetic order", "program": "dft", "known_error": "In our tests of HSE06 on 15 magnetic insulators, beside four in which it gave no value or didn't finish, the electronic permittivity was typically 6% from the measured one, and no crystal's mean error was much over 10%, except in two compounds of Eu, whose values were 20 and 51% too high."}, "notes": ["The indices and the reflectance, at normal incidence, hold well below the gap and above the vibrations, and the polarisability is by Clausius and Mossotti's relation. A single permittivity is a mean over directions, and the single index and the reflectance follow from the mean electronic permittivity. The principal indices are listed lowest first, and the birefringence is their spread.", "Tensors have x along a and y in the plane of a and b, and a Born tensor is that of the atom at its site's listed position, with a row for each direction of the field.", "The structure's stability wasn't tested in HSE06.", "The values leave out spin–orbit coupling.", "The remaining notes are on the crystal's structure and ground state.", "Without a U, the gap in r²SCAN+rVV10 of a compound with moments on an open d shell can be several times too narrow.", "With spin–orbit coupling a gap in r²SCAN+rVV10 is usually too narrow, so it needn't be nearer the real one than the gap without.", "r²SCAN+rVV10 can choose the wrong magnetic order, or give one to a crystal that really has none."], "caution": "Some of these results are doubtful; see the notes after them.", "structure": {"cell": {"a": 6.384, "c": 12.572}, "sites": [["Ag", "2a", 0, 0, 0], ["Mn", "4d", 0, 0.5, 0.25], ["In", "2b", 0, 0, 0.5], ["Te", "8i", 0.2485, 0.2485, 0.1302]], "relaxed_in": "r²SCAN+rVV10", "starting_structure": "a calculated one from the Materials Project"}, "values": {"electronic_permittivity": 7.11, "refractive_index": 2.67, "principal_refractive_indices": [2.663, 2.668, 2.668], "birefringence": 0.004, "reflectance_below_the_gap": 0.207, "electronic_polarisability_Å3_per_formula_unit": 41.0, "electronic_permittivity_tensor": [[7.12, 0, 0], [0, 7.12, 0], [0, 0, 7.09]], "born_charges_e": [{"site": "Ag", "mean": 1.04, "tensor": [[1.06, 0, 0], [0, 1.06, 0], [0, 0, 1.02]]}, {"site": "Mn", "mean": 1.81, "tensor": [[1.84, -0.26, 0], [0.26, 1.84, 0], [0, 0, 1.76]]}, {"site": "In", "mean": 2.76, "tensor": [[2.65, 0, 0], [0, 2.65, 0], [0, 0, 2.99]]}, {"site": "Te", "mean": -1.86, "tensor": [[-1.85, 0.15, 0.27], [0.15, -1.85, 0.27], [0.1, 0.1, -1.88]]}]}, "ground_state": {"method": "r²SCAN+rVV10", "program": "dft", "energy_above_hull_meV_per_atom": 14, "magnetic_order": "antiferromagnetic"}, "notes_on_the_results": {"notes": ["Those differ slightly, which adds to the error of any difference between the runs, and can by itself fail a check.", "The field's first k-mesh was too coarse, so HSE06's response is from a finer one.", "Where the gap without exact exchange is narrow or closed, as it is here, HSE06's electronic permittivity can be far off."]}, "run_times": {"this_property": ["HSE06 single point (8 atoms, 16 k-points, spin-polarised): 23 s on 16 vCPUs (AMD EPYC).", "HSE06 DFPT permittivity and Born charges with their ground state (8 atoms, 16 k-points, spin-polarised): 9.3 min on 32 vCPUs (AMD EPYC).", "PBEsol+U single point, 2 runs (8 atoms, spin-polarised): 9 s (32 k-points) and 20 s (147 k-points) on 4 vCPUs (AMD EPYC).", "PBEsol+U single point with band energies, 2 runs (8 atoms, 147 k-points, spin-polarised): 37 s (bands at 49 k-points) and 38 s (bands at 13 k-points) on 4 vCPUs (AMD EPYC).", "PBEsol+U DFPT permittivity and Born charges with their ground state (8 atoms, 16 k-points, spin-polarised): 93 s on 4 vCPUs (AMD EPYC).", "PBEsol+U DFPT permittivity and Born charges with their ground state (8 atoms, 5×5×5 k-mesh, further k-points of its own for the field's response, spin-polarised): 87 s on 16 vCPUs (AMD EPYC).", "HSE06 DFPT permittivity and Born charges with their ground state (8 atoms, 75 k-points, further k-points of its own for the field's response, spin-polarised): 10 min on 32 vCPUs (Intel Xeon).", "Together these used 11 vCPU-hours."]}}